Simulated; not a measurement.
{"formula": "In2Sn2Te5", "space_group": "C2/m", "property": "phonon spectrum", "method": {"name": "harmonic phonons by finite displacements in r²SCAN+rVV10", "program": "Our DFT code for the forces and phonopy 4.13 for the interpolation, with our own scripts for the force constants and sums", "known_error": "In our tests of r²SCAN, 11 of 136 crystals with a measured structure had an imaginary mode, and in 7 crystals whose lowest mode was at 20i to 73i cm⁻¹, VASP's lay within 9 cm⁻¹ of it."}, "notes": ["The force constants are from frozen waves at 6 distinct wavevectors, on a superlattice that is at least 8 Å across. The softest waves were calculated again with more k-points.", "The band gap in r²SCAN+rVV10 is too small for Born charges, so the LO–TO splitting is left out near Γ, and the top of each band of modes may be too low. So may the highest frequency, and any gap between the bands may be too wide or not be real.", "The zone's boundary is listed only where a wave doubles the cell.", "The dispersion's lines are in the reciprocal axes of the conventional cell, and run from Γ up to the wave that doubles the primitive cell. A point with * is interpolated, which is least sure for the lowest branches, and can make a real mode imaginary. On a superlattice under 10 Å across, a low mode with * can be off by half or more, as one was in our test of HfVGe. Without the LO–TO splitting, its longitudinal modes may be too low at ζ = 0, and any interpolated point is less sure.", "A negative frequency is an imaginary one.", "Wavevectors q are in the reciprocal axes of the conventional cell.", "The values leave out spin–orbit coupling."], "caution": "Some of these results are doubtful; see the notes after them.", "structure": {"cell": {"a": 15.241, "b": 4.433, "c": 11.533, "beta": 123.96}, "sites": [["In", "4i", 0.217, 0, 0.6023], ["Sn", "4i", 0.4007, 0, 0.0739], ["Te", "2a", 0, 0, 0], ["Te", "4i", 0.1829, 0, 0.812], ["Te", "4i", 0.3965, 0, 0.5833]], "relaxed_in": "r²SCAN+rVV10", "starting_structure": "a calculated one from the Alexandria database"}, "values": {"has_imaginary_modes": true, "most_imaginary_frequency_cm-1": -12, "most_imaginary_at": "q = (1, 0, 0)", "highest_frequency_cm-1": 196, "optical_frequencies_at_gamma_cm-1": [-7, -5, 26, 33, 45, 49, 51, 76, 77, 78, 91, 93, 94, 100, 109, 117, 122, 123, 126, 129, 136, 161, 176, 195], "frequencies_at_zone_boundary_cm-1": {"q = (1, 0, 0)": [-12, 11, 14, 24, 31, 42, 42, 43, 43, 49, 53, 78, 82, 89, 94, 97, 101, 119, 124, 126, 128, 129, 131, 134, 165, 177, 196], "q = (0, 0, 1/2)": [-10, 4, 15, 21, 25, 40, 40, 44, 48, 49, 55, 77, 82, 91, 94, 98, 100, 103, 120, 122, 126, 129, 132, 136, 166, 183, 196], "q = (1, 0, 1/2)": [-8, -4, 19, 21, 26, 28, 40, 46, 47, 54, 62, 67, 77, 94, 96, 98, 113, 114, 117, 124, 126, 129, 131, 134, 164, 181, 193], "q = (1/2, 1/2, 1/2)": [8, 25, 28, 30, 34, 37, 42, 46, 57, 62, 75, 78, 88, 88, 96, 105, 107, 109, 112, 119, 123, 131, 131, 147, 148, 184, 185], "q = (1/2, 1/2, 0)": [10, 22, 28, 29, 37, 38, 45, 45, 58, 61, 74, 79, 85, 92, 97, 105, 106, 108, 112, 120, 122, 131, 132, 145, 148, 185, 186]}, "dispersion_cm-1": {"(ζ, 0, 0)": {"ζ = 0": [-7, -5, 0, 0, 0, 26, 33, 45, 49, 51, 76, 77, 78, 91, 93, 94, 100, 109, 117, 122, 123, 126, 129, 136, 161, 176, 195], "ζ = 1/2*": [-10, 9, 17, 21, 24, 28, 43, 43, 46, 47, 60, 78, 79, 91, 93, 95, 104, 111, 119, 125, 126, 127, 129, 138, 163, 176, 196], "ζ = 5/6*": [-13, 11, 17, 23, 31, 38, 42, 44, 45, 50, 52, 78, 81, 89, 94, 96, 102, 119, 122, 126, 128, 129, 130, 136, 165, 177, 196], "ζ = 1": [-12, 11, 14, 24, 31, 42, 42, 43, 43, 49, 53, 78, 82, 89, 94, 97, 101, 119, 124, 126, 128, 129, 131, 134, 165, 177, 196]}, "(0, ζ, 0)": {"ζ = 0": [-7, -5, 0, 0, 0, 26, 33, 45, 49, 51, 76, 77, 78, 91, 93, 94, 100, 109, 117, 122, 123, 126, 129, 136, 161, 176, 195], "ζ = 1/2*": [11, 25, 29, 32, 37, 40, 41, 51, 52, 64, 73, 79, 82, 92, 95, 104, 106, 111, 111, 122, 122, 130, 132, 146, 147, 185, 185], "ζ = 1": [-12, 11, 14, 24, 31, 42, 42, 43, 43, 49, 53, 78, 82, 89, 94, 97, 101, 119, 124, 126, 128, 129, 131, 134, 165, 177, 196]}, "(0, 0, ζ)": {"ζ = 0": [-7, -5, 0, 0, 0, 26, 33, 45, 49, 51, 76, 77, 78, 91, 93, 94, 100, 109, 117, 122, 123, 126, 129, 136, 161, 176, 195], "ζ = 1/4*": [-9, -2, 10, 13, 24, 30, 35, 45, 49, 49, 67, 77, 81, 91, 94, 95, 101, 106, 119, 121, 126, 129, 129, 136, 164, 179, 196], "ζ = 1/2": [-10, 4, 15, 21, 25, 40, 40, 44, 48, 49, 55, 77, 82, 91, 94, 98, 100, 103, 120, 122, 126, 129, 132, 136, 166, 183, 196]}}, "density_of_states": {"bin_width_cm-1": 10, "percent_of_modes": [2, 3, 7, 8, 8, 5, 4, 6, 6, 7, 8, 7, 8, 7, 3, 2, 1, 1, 4, 2], "percent_imaginary": 2.3}, "mean_frequency_cm-1": null, "zero_point_energy_meV_per_atom": null, "vibrational_entropy_J_per_K_mol_atoms": null, "isochoric_heat_capacity_J_per_K_mol_atoms": null}, "ground_state": {"method": "r²SCAN+rVV10", "program": "our DFT code", "energy_above_hull_meV_per_atom": 98, "magnetic_order": "none"}, "notes_on_the_results": {"notes": ["With so small a gap the electrons are smeared by 0.15 eV, as a metal's are, which can put some of them across it.", "There are imaginary modes at 4 of the 6 wavevectors that were calculated. The lowest calculated mode is 12i cm⁻¹ at the zone-boundary point q = (1, 0, 0). It has 87% of its kinetic energy on Te. Te moves furthest. So the crystal would probably distort at 0 K, unless zero-point motion prevents it. Heat can make such a structure stable, which harmonic phonons can't show.", "The sums over the modes don't count as values, since they need every mode to be real. With every imaginary mode, which is 2.3% of all, taken as a real one of the same size, the sums over the zone give a mean frequency of 88 cm⁻¹, a zero-point energy of 16.3 meV per atom, and at 298 K an entropy of 52.3 and a heat capacity of 24.5 J/(K·mol of atoms). The lowest gap in the spectrum runs from 166 to 176 cm⁻¹.", "The remaining notes are on the crystal's structure and ground state.", "In r²SCAN+rVV10, a gap as narrow as this crystal's is often half the real one, or less."]}, "run_times": {"this_property": ["Our DFT code, r²SCAN+rVV10 single point, 142 runs: from 13 s (9 atoms, 240 k-points) to 4.0 min (18 atoms, 256 k-points) on 16 vCPUs, summing to 3.1 h.", "phonopy, phonon spectrum and thermal properties from given force constants (9 atoms): 1 s on 4 vCPUs (AMD EPYC).", "phonopy, phonon density of states from given force constants (9 atoms): 1 s on 4 vCPUs (AMD EPYC).", "phonopy, phonon dispersion from given force constants (9 atoms): 1 s on 4 vCPUs (AMD EPYC).", "Together these used 50 vCPU-hours."]}}